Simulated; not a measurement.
{"formula": "ScTaFeRu", "space_group": "F-43m", "property": "Bader charges", "method": {"name": "r²SCAN, with Bader's analysis of the density", "program": "our DFT code", "known_error": "In our tests on over 100 crystals, our DFT code's and VASP's mean charges of an element differed by 0.01 e in the median, and by about 0.3 e at most, in perchlorates, where our DFT code's match a calculation with all the electrons."}, "notes": ["A Bader charge is not an oxidation state: in a salt it's usually smaller, and in an alloy it also counts how the atoms share the space.", "Our own script averages the atoms' charges, and gives any maximum of the density on a bond between two like atoms of a non-metal or metalloid to those atoms.", "Electrons between the atoms, as in an electride, count as an atom's unless the density has a maximum there.", "The values leave out spin–orbit coupling.", "The remaining notes are on the crystal's structure and ground state.", "r²SCAN puts the magnetic metals Cr, Fe and Co too low in energy beside many of their compounds, so one that has been made can seem unstable, most of all where that element is among its competing phases.", "r²SCAN can give a metal moments that are too large, or that the real one lacks, and can choose the wrong order."], "structure": {"cell": {"a": 6.237}, "sites": [["Sc", "4a", 0, 0, 0], ["Ta", "4b", 0.5, 0.5, 0.5], ["Fe", "4c", 0.25, 0.25, 0.25], ["Ru", "4d", 0.75, 0.75, 0.75]], "relaxed_in": "r²SCAN", "starting_structure": "a calculated one from the Alexandria database"}, "values": {"mean_charges_e": {"Sc": 1.51, "Ta": 0.91, "Fe": -0.8, "Ru": -1.62}, "mean_basin_volumes_Å3": {"Sc": 9.4, "Ta": 15.2, "Fe": 15.4, "Ru": 20.7}}, "ground_state": {"method": "r²SCAN", "program": "our DFT code", "energy_above_hull_meV_per_atom": 89, "magnetic_order": "antiferromagnetic"}, "run_times": {"this_property": ["Our DFT code, r²SCAN single point with Bader charges, 2 runs (8 atoms, 720 k-points, spin-polarised): 86 s to 2.4 min each on 4 vCPUs (Intel Xeon)."]}}